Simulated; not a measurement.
{"formula": "Ca3B2S6", "space_group": "C2/c", "property": "Seebeck coefficient against doping and temperature", "of": {"carriers": "electrons"}, "method": {"name": "Boltzmann equation at a constant relaxation time, on r²SCAN's bands with spin–orbit coupling", "program": "The DFT code and BoltzTraP2 26.3.1", "known_error": "In our only tests with gaps over 1 eV in r²SCAN, on three oxides and TiCoSb, whose gaps reach 2.2 eV, it fell short of all 14 measured coefficients, typically by a third. Our checks add no k-points between the lines that a note describes, so a value can occasionally be off by several times what they show, above all where many bands cross near an edge, as in a supercell."}, "notes": ["Each mass is that of one parabolic band with as many electrons and the same conductivity or Seebeck coefficient.", "The values without an axis are for grains of all orientations side by side. In so low a symmetry the axes are the conductivity's principal ones, which are found anew at each doping and temperature.", "While one sign of carrier conducts, the coefficient depends on how the relaxation time changes with energy, and not on its length. The second set of values has scattering in proportion to the density of states, which in doped crystals missed measurements by more, nearly always falling short, and sometimes had the wrong sign.", "The highest power factor is sought among the dopings of 10¹⁷ to 10²¹ per cm³ that give the coefficient the carriers' own sign, and leave the Fermi level within 0.5 eV of the gap.", "Doping only moves the Fermi level in the static crystal's bands, which is crude at 10²¹ per cm³. Phonon drag and polarons are left out, and whether the crystal can be so doped or so heated isn't calculated.", "The remaining notes are on the crystal's structure and ground state.", "The gap in r²SCAN is typically 20 to 30% too narrow, by our tests."], "values": {"net_doping_per_cm3": [1e+18, 1e+19, 1e+20, 1e+21], "seebeck_coefficient_microvolt_per_K": {"300 K": [-636, -438, -245, -86], "600 K": [-718, -520, -323, -135], "900 K": [-758, -560, -362, -168]}, "seebeck_coefficient_with_scattering_by_density_of_states_microvolt_per_K": {"300 K": [-579, -382, -195, -67], "600 K": [-680, -482, -286, -111], "900 K": [-730, -532, -335, -148]}, "seebeck_coefficient_by_axis_microvolt_per_K": {"best conducting": {"300 K": [-616, -418, -225, -69], "600 K": [-699, -501, -304, -123], "900 K": [-747, -549, -352, -164]}, "second": {"300 K": [-667, -469, -275, -98], "600 K": [-734, -536, -337, -139], "900 K": [-760, -562, -363, -162]}, "third": {"300 K": [-652, -454, -264, -109], "600 K": [-747, -549, -352, -162], "900 K": [-791, -592, -394, -198]}}, "conductivity_over_relaxation_time_1e18_per_ohm_m_s": {"300 K": [0.016, 0.16, 1.5, 12], "600 K": [0.012, 0.12, 1.2, 11], "900 K": [0.01, 0.1, 1.0, 9.3]}, "conductivity_over_relaxation_time_by_axis_1e18_per_ohm_m_s": {"best conducting": {"300 K": [0.028, 0.28, 2.6, 16], "600 K": [0.018, 0.18, 1.8, 14], "900 K": [0.014, 0.14, 1.4, 12]}, "second": {"300 K": [0.015, 0.15, 1.5, 15], "600 K": [0.014, 0.14, 1.4, 14], "900 K": [0.013, 0.13, 1.3, 12]}, "third": {"300 K": [0.0043, 0.042, 0.41, 4.0], "600 K": [0.004, 0.04, 0.4, 4.0], "900 K": [0.0039, 0.039, 0.39, 3.9]}}, "fermi_level_above_the_conduction_band_bottom_eV": {"300 K": [-0.13, -0.07, -0.01, 0.09], "600 K": [-0.32, -0.2, -0.08, 0.07], "900 K": [-0.52, -0.35, -0.17, 0.04]}, "conductivity_mass_in_electron_masses": {"300 K": [1.8, 1.8, 1.9, 2.4], "600 K": [2.3, 2.3, 2.3, 2.7], "900 K": [2.7, 2.7, 2.7, 3.0]}, "seebeck_mass_in_electron_masses": {"300 K": [3.0, 3.0, 3.0, 3.0], "600 K": [2.8, 2.8, 2.8, 2.6], "900 K": [2.6, 2.6, 2.6, 2.4]}, "highest_power_factor_over_relaxation_time_1e10_W_per_m_K2_s": {"300 K": 11, "600 K": 20, "900 K": 26}, "doping_at_that_power_factor_per_cm3": {"300 K": 3e+20, "600 K": 6e+20, "900 K": 9e+20}, "seebeck_coefficient_at_that_power_factor_microvolt_per_K": {"300 K": -156, "600 K": -174, "900 K": -180}, "gap_of_these_bands_eV": 2.55}, "structure": {"cell": {"a": 9.696, "b": 6.46, "c": 14.965, "beta": 103.73}, "sites": [["Ca", "4e", 0, 0.0265, 0.25], ["Ca", "8f", 0.1627, 0.479, 0.5869], ["B", "8f", 0.1392, 0.3862, 0.8655], ["S", "8f", 0.0703, 0.1878, 0.9305], ["S", "8f", 0.1102, 0.346, 0.3941], ["S", "8f", 0.226, 0.2904, 0.7793]], "relaxed_in": "r²SCAN", "starting_structure": "a guess, made by putting other elements into another crystal's structure, and relaxing or resizing it with learned potentials"}, "ground_state": {"method": "r²SCAN", "program": "dft", "energy_above_hull_meV_per_atom": 35, "magnetic_order": "none"}, "notes_on_the_results": {"notes": ["The bands have a gap of 2.55 eV, against a gap of 2.55 eV without spin–orbit coupling.", "The sums count the calculated bands' states within 1.2 eV of the band edges, with BoltzTraP2's limit on the Fermi function's argument (fd._FD_XMAX) set to 60. For the second set, our script finds the mean squared velocity at each energy in bins of 0.005 meV, on up to eight randomly shifted k-meshes.", "BoltzTraP2 interpolated the bands from 2,537 k-points that symmetry leaves distinct, and misses further points near the edges by about 1 meV. The crystal's lattice planes lie up to 14.5 Å apart, so each k-point near a band edge was put on a line of 16 across the zone, at right angles to those planes. As a check, the sums were repeated with lines of half as many, and with a Fourier series that is smoother from one line to the next, each time with other random shifts. That changes the given tables of Seebeck coefficients and conductivities by 1% or less, with a coefficient's size taken as at least 86 μV/K and at most 500."]}, "run_times": {"this_property": ["r²SCAN+SOC single point with band energies, 3 runs (22 atoms, 24 k-points): from 41 s (bands at 31 k-points) to 4.0 min (bands at 147 k-points) on 16 vCPUs (Intel Xeon), summing to 7.6 min.", "r²SCAN+SOC single point with band energies, 9 runs (22 atoms, 24 k-points): from 3.0 min to 11 min (both of those: bands at 250 k-points) on 16 vCPUs (Intel Xeon), summing to 52 min.", "BoltzTraP2, band interpolation and Boltzmann transport, 3 runs (22 atoms, 16 bands): from 17 s (1,277 irreducible k-points) to 69 s (2,537 irreducible k-points) on 4 vCPUs, summing to 2.6 min.", "Together these used 16 vCPU-hours."]}}